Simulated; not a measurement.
{"property": "core-level binding energies and their shifts (XPS)", "surface": "Ru(0001), with a quarter layer of O in hcp hollows (2×2)", "species": "SiH3(NiPr2) ((diisopropylamino)silane), after a reaction on the surface. It is split into C6H14NSi (bonded to the surface's O and Ru) and 3 × H (bonded to the surface's Ru). Within the adsorbate 3 Si–H bonds opened. Within the slab 2 Ru–O bonds opened.", "structure_from": "r²SCAN+rVV10 in our DFT code relaxed it, after a search with a learned potential. That search was for the whole adsorbate and met this product on the way, so other products may lie lower, and the barrier to it wasn't calculated. In that functional it lies at -3.73 eV from the clean slab and the free adsorbate.", "series": ["Core levels of the products of the adsorption of the monoaminosilanes on Ru(0001), with a quarter layer of O in hcp hollows (2×2), changing the amino group", "Core levels of the products of the adsorption of SiH3(NiPr2) on metals with adsorbed O, changing the metal, with its usual cover of O", "Core levels of the products of the adsorption of SiH3(NiPr2) on the metals, nitrides and oxides that meet in selective deposition, changing the surface", "Core levels of the products of the adsorption of SiH3(NiPr2) on Ru(0001), changing how the surface is ended"], "slab": "The slab was cut from the bulk crystal, with 4 atomic layers. The lowest 2 are held at the bulk's places. Here its cell has 64 Ru, 4 O, Si, 17 H, 6 C and N in all, on 1.01 nm², which makes 0.99 of the added species per nm².", "definition": "A binding energy is the energy that takes one electron out of that atom's core shell, with the other electrons relaxed and the nuclei held, as in the main line of an X-ray photoelectron spectrum (XPS). It counts from the Fermi level. For a shift from a gas, the clean face's work function is added. A shift is this line less the other, so that a positive one is a higher binding energy. Its initial-state part is the change in the depth of the shell's Kohn–Sham level without a hole, and its final-state part is the rest, which is negative where the hole is better screened. Satellites, multiplets and vibrations are left out.", "method": "Plane-wave PAW DFT in VASP 6.6.1, in r²SCAN, RPBE and PBEsol, all on that one structure, with a cutoff of 450 eV, real-space projectors, Gaussian smearing of 0.15 eV, a shifted 3×3 mesh, and the Coulomb kernel cut off across the vacuum. The PAW files are Ru, O, Si_GW, H, C and N_GW. Each energy is the difference of two self-consistent total energies, with and without the hole (ΔSCF). The hole is spherical and has no spin, and the rest of the core is frozen. The runs have no spin. The electron goes to the Fermi level. Our own classical correction, for a charge and its mirror image with the calculated dipole, takes out the repulsion of the hole's periodic images. Charges are Bader's, from critic2, and count the hole's own. They're only a rough guide to a shift, since a hole makes its atom's basin swell, and the border between two atoms of one element moves easily. So a species' gain of Bader electrons overstates what the hole draws from the slab, most of all where its atom is bonded to the surface. A bond here is a distance within about 0.4 Å of the sum of two covalent radii. For H that is 0.3 Å, so a line's fragment may be named without an H that bridges to the surface.", "scale": "The calculation gives only differences, so each functional is made to match one measured line of each element, which no shift depends on: Si 2p3/2 at 107.1 eV in SiH4 gas (our estimate from the 107.3 eV that Ozaki et al., 2016 give for Si 2p, which we take for the doublet's centre); N 1s at 405.52 eV in NH3 gas (as given by Jana and Herbert, 2023); C 1s at 290.84 eV in CH4 gas (as given by Wang and Chong, 2025); Ru 3d5/2 at 280 eV from the Fermi level in ruthenium (as given by the X-Ray Data Booklet); O 1s at 539.9 eV in H2O gas (as given by Ozaki et al., 2016).", "known_errors": "Our lab check was on faces of metals, clean and with atoms or small molecules. r²SCAN missed 19 measured shifts of the substrate's own top atoms by 0.07 eV on average, or 20% of their mean size (RPBE by 0.06 eV and PBEsol by 0.06 eV), and by 0.1 at most, and had the right sign in 15 of the 15 of 0.2 eV or more. It missed 34 binding energies by 0.20 eV on average, or 0.05% (RPBE by 0.26 eV and PBEsol by 0.27 eV), and by 0.7 at most. In a change of those from one species or surface to another it missed by 0.29 eV, or 23% of the changes' mean size. That met our own marks. It had no case like this one, with such a species on this sort of substrate, so these values' errors may be larger. On the molecules by which we chose the PAW files, r²SCAN's shifts differed on average from those of all-electron PySCF, whose whole core relaxes, by 0.18 eV for Si (7%; 6 molecules; 0.11 eV in the final-state part alone), 0.04 eV for N (1%; 8 molecules; 0.02 eV in the final-state part alone), 0.05 eV for C (1%; 10 molecules; 0.03 eV in the final-state part alone), 0.34 eV for Ru (5%; 3 molecules; 0.07 eV in the final-state part alone) and 0.03 eV for O (2%; 8 molecules; 0.05 eV in the final-state part alone). In tests on Al, Cu or Ru, a line moved by 0.02 eV on average and 0.07 at most with the holes twice as far apart, at the same coverage (6 holes, in PBEsol); by 0.01 eV on average and 0.02 at most with a finer k-mesh (6 holes, in PBEsol); by 0.04 eV on average and 0.14 at most with a cutoff of 600 eV and exact projectors (6 holes, in r²SCAN). At the top of a tall species the holes' distance moved one by 0.11 eV. No thicker slab of a metal was tested. No shift of a surface species from a free molecule was checked against measurements, and such a one also has the error of the face's vacuum level. The lines are for this coverage, and include the field of the species in the other cells. In three PBEsol tests outside metals, a quarter of the coverage moved a line by 0.14 to 0.37 eV, or 14 to 27% of the species' change to the vacuum level. A line also depends on its structure: bonds 0.02 Å shorter moved one molecule's Hf 4f by 0.22 eV.", "not_calculated": "The lines of 1 further sort of atom in or beside the species.", "substrate": {"about": "Its own lines are of a hole in a supercell of 96 atoms of the bulk crystal, at the slab's calculated lattice. The scales' crystals have lattices of their own, so even a pure metal's line can differ a little from the one that sets its scale.", "binding_energy_eV": {"Ru 3d5/2": {"r²SCAN": 279.99, "RPBE": 280.0, "PBEsol": 279.99}}, "clean_face's_work_function_eV": {"r²SCAN": 5.21, "RPBE": 5.02, "PBEsol": 5.3}, "work_function_with_the_species_in_r²SCAN_eV": 4.47}, "lines": [{"line": "Si 2p3/2", "atom": "Si1", "which_is": "Si in C6H14NSi, bonded to N, and to O and 2 Ru of the surface", "atoms_like_it_with_itself": 1, "bond_lengths_ang": {"N": [1.7], "surface O": [1.61], "surface Ru": [2.41, 2.44]}, "height_over_the_clean_face's_outermost_heavy_atom_ang": 0.8, "binding_energy_eV": {"r²SCAN": 99.98, "RPBE": 100.0, "PBEsol": 100.02}, "shifts": [{"from": "free SiH3(NiPr2)'s Si bonded to 3 H and N", "eV": {"r²SCAN": -1.22, "RPBE": -1.33, "PBEsol": -1.06}, "initial-state_part_in_r²SCAN_eV": 1.62, "final-state_part_in_r²SCAN_eV": -2.84}], "in_r²SCAN": {"bader_charge_without_and_with_the_hole_e": [2.27, 1.73], "species'_gain_of_bader_electrons_with_the_hole": 1.39, "correction_for_the_hole's_images_already_included_eV": -0.01}}, {"line": "N 1s", "atom": "N2", "which_is": "N in C6H14NSi, bonded to 2 C and Si", "atoms_like_it_with_itself": 1, "bond_lengths_ang": {"C": [1.47, 1.48], "Si": [1.7]}, "height_over_the_clean_face's_outermost_heavy_atom_ang": 2.2, "binding_energy_eV": {"r²SCAN": 397.6, "RPBE": 397.68, "PBEsol": 397.79}, "shifts": [{"from": "free SiH3(NiPr2)'s N bonded to 2 C and Si", "eV": {"r²SCAN": -0.82, "RPBE": -0.89, "PBEsol": -0.71}, "initial-state_part_in_r²SCAN_eV": 1.38, "final-state_part_in_r²SCAN_eV": -2.2}], "in_r²SCAN": {"bader_charge_without_and_with_the_hole_e": [-1.54, -1.33], "species'_gain_of_bader_electrons_with_the_hole": 0.57, "correction_for_the_hole's_images_already_included_eV": -0.13}}, {"line": "C 1s", "atom": "C3", "which_is": "C in C6H14NSi, bonded to H, N and 2 C", "atoms_like_it_with_itself": 2, "bond_lengths_ang": {"H": [1.09], "N": [1.48], "C": [1.53, 1.53]}, "height_over_the_clean_face's_outermost_heavy_atom_ang": 3.5, "doubt": "With a hole in every cell the work function is under 2 eV, so the species probably draws too many electrons. In one such test, putting the holes twice as far apart cut those by 30%, and the line by 0.11 eV.", "binding_energy_eV": {"r²SCAN": 285.59, "RPBE": 285.67, "PBEsol": 285.66}, "shifts": [{"from": "free SiH3(NiPr2)'s C bonded to H, N and 2 C", "eV": {"r²SCAN": -0.56, "RPBE": -0.6, "PBEsol": -0.47}, "initial-state_part_in_r²SCAN_eV": 0.86, "final-state_part_in_r²SCAN_eV": -1.42}], "in_r²SCAN": {"bader_charge_without_and_with_the_hole_e": [0.41, -0.69], "species'_gain_of_bader_electrons_with_the_hole": 0.42, "range_of_the_like_atoms'_initial-state_shifts_from_this_one_eV": [0.0, 0.23], "correction_for_the_hole's_images_already_included_eV": -0.33}}, {"line": "C 1s", "atom": "C4", "which_is": "C in C6H14NSi, bonded to 3 H and C", "atoms_like_it_with_itself": 4, "bond_lengths_ang": {"H": [1.09, 1.09, 1.09], "C": [1.53]}, "height_over_the_clean_face's_outermost_heavy_atom_ang": 3.4, "doubt": "With a hole in every cell the work function is under 2 eV, so the species probably draws too many electrons. In one such test, putting the holes twice as far apart cut those by 30%, and the line by 0.11 eV.", "binding_energy_eV": {"r²SCAN": 284.46, "RPBE": 284.61, "PBEsol": 284.47}, "shifts": [{"from": "free SiH3(NiPr2)'s C bonded to 3 H and C", "eV": {"r²SCAN": -0.63, "RPBE": -0.63, "PBEsol": -0.56}, "initial-state_part_in_r²SCAN_eV": 0.67, "final-state_part_in_r²SCAN_eV": -1.3}], "in_r²SCAN": {"bader_charge_without_and_with_the_hole_e": [0.03, -1.1], "species'_gain_of_bader_electrons_with_the_hole": 0.36, "range_of_the_like_atoms'_initial-state_shifts_from_this_one_eV": [-0.06, 0.15], "correction_for_the_hole's_images_already_included_eV": -0.34}}, {"line": "Ru 3d5/2", "atom": "Ru5", "which_is": "surface Ru bonded to 2 H and 9 Ru, and to Si of the species", "atoms_like_it_with_itself": 1, "bond_lengths_ang": {"H": [1.77, 1.78], "Ru": "2.63 to 2.79", "species Si": [2.44]}, "height_over_the_clean_face's_outermost_heavy_atom_ang": -1.1, "binding_energy_eV": {"r²SCAN": 279.72, "RPBE": 279.73, "PBEsol": 279.69}, "shifts": [{"from": "the substrate's own line", "eV": {"r²SCAN": -0.28, "RPBE": -0.27, "PBEsol": -0.3}, "initial-state_part_in_r²SCAN_eV": -0.29, "final-state_part_in_r²SCAN_eV": 0.01}], "in_r²SCAN": {"bader_charge_without_and_with_the_hole_e": [-0.12, -0.41], "correction_for_the_hole's_images_already_included_eV": 0.0}}, {"line": "O 1s", "atom": "O6", "which_is": "surface O bonded to Ru, and to Si of the species", "atoms_like_it_with_itself": 1, "bond_lengths_ang": {"Ru": [2.08], "species Si": [1.61]}, "height_over_the_clean_face's_outermost_heavy_atom_ang": 0.9, "binding_energy_eV": {"r²SCAN": 529.16, "RPBE": 529.22, "PBEsol": 529.39}, "in_r²SCAN": {"bader_charge_without_and_with_the_hole_e": [-1.34, -0.86], "correction_for_the_hole's_images_already_included_eV": -0.01}}, {"line": "Ru 3d5/2", "atom": "Ru7", "which_is": "surface Ru bonded to H, O and 9 Ru", "atoms_like_it_with_itself": 2, "bond_lengths_ang": {"H": [1.86], "O": [2.02], "Ru": "2.57 to 2.84"}, "height_over_the_clean_face's_outermost_heavy_atom_ang": -1.1, "binding_energy_eV": {"r²SCAN": 279.99, "RPBE": 279.99, "PBEsol": 279.99}, "shifts": [{"from": "the substrate's own line", "eV": {"r²SCAN": 0.0, "RPBE": -0.01, "PBEsol": -0.01}, "initial-state_part_in_r²SCAN_eV": 0.09, "final-state_part_in_r²SCAN_eV": -0.09}], "in_r²SCAN": {"bader_charge_without_and_with_the_hole_e": [0.27, -0.05], "correction_for_the_hole's_images_already_included_eV": 0.0}}, {"line": "Ru 3d5/2", "atom": "Ru8", "which_is": "surface Ru bonded to H and 9 Ru, and to Si of the species", "atoms_like_it_with_itself": 1, "bond_lengths_ang": {"H": [1.66], "Ru": "2.58 to 2.81", "species Si": [2.41]}, "height_over_the_clean_face's_outermost_heavy_atom_ang": -1.1, "binding_energy_eV": {"r²SCAN": 279.87, "RPBE": 279.86, "PBEsol": 279.83}, "shifts": [{"from": "the substrate's own line", "eV": {"r²SCAN": -0.13, "RPBE": -0.13, "PBEsol": -0.16}, "initial-state_part_in_r²SCAN_eV": -0.26, "final-state_part_in_r²SCAN_eV": 0.13}], "in_r²SCAN": {"bader_charge_without_and_with_the_hole_e": [-0.14, -0.44], "correction_for_the_hole's_images_already_included_eV": 0.0}}], "agreement_of_the_functionals": {"shifts_whose_sign_they_agree_on": 6, "shifts_whose_sign_they_disagree_on": 0, "other_shifts_within_0.1_eV_of_zero_in_one_or_more": 1, "their_mean_span": "0.10 eV, or 20% of the shifts' mean size"}, "clean_face's_top_atoms'_binding_energies_in_r²SCAN_eV": ["O bonded to 3 Ru, 0.0 Å deep: 530.12", "Ru bonded to O and 9 Ru, 1.1 Å deep: 280.10", "Ru bonded to 9 Ru, 1.2 Å deep: 279.49", "Ru bonded to 12 Ru, 3.2 Å deep: 280.20"], "structure": {"about": "In Å, with z along the outward normal. The atoms with lines are numbered, and the rest of the species and the slab's nearest atoms follow.", "cell_ang": [[10.788, 0.0, 0.0], [-5.394, 9.343, 0.0], [0.0, 0.0, 23.0]], "atoms": ["Si1 0.00 0.00 0.00", "N2 -0.10 -0.87 1.46", "C3 -0.46 -0.24 2.75", "C4 -1.83 0.42 2.67", "Ru5 -1.48 -0.59 -1.85", "O6 0.02 1.61 0.13", "Ru7 -2.84 -2.88 -1.90", "Ru8 1.31 -0.61 -1.92", "C -1.10 -3.11 1.91", "C 0.12 -2.32 1.44", "C 1.39 -2.71 2.18", "C 0.62 0.75 3.20", "H -1.29 -2.96 2.97", "H -2.00 -2.81 1.35", "H -0.94 -4.17 1.74", "H 0.29 -2.59 0.38", "H 1.32 -2.47 3.24", "H 2.25 -2.19 1.76", "H 1.57 -3.78 2.09", "H -0.51 -1.05 3.48", "H 0.69 1.58 2.49", "H 1.59 0.25 3.25", "H 0.38 1.15 4.18", "H -2.59 -0.29 2.35", "H -2.12 0.83 3.65", "H -1.82 1.25 1.96", "H 1.74 -0.55 -0.32", "H -2.68 0.20 -0.83", "H -1.48 -2.10 -0.90", "O -2.81 -4.54 -0.75", "Ru -0.10 1.82 -1.94", "Ru -0.09 -2.90 -1.98", "Ru -4.11 -0.64 -1.90", "Ru 2.60 -2.85 -1.93", "Ru 3.90 -0.63 -1.93", "Ru -4.12 -2.13 -4.02", "Ru 2.61 0.18 -4.03", "Ru 1.26 -2.15 -4.04", "Ru -1.47 -2.14 -4.03", "Ru -5.49 -2.91 -2.02", "Ru -2.81 0.18 -4.03", "Ru -2.81 -4.48 -4.05", "Ru -0.12 0.20 -4.03", "Ru 2.57 1.75 -2.00", "Ru -2.78 1.76 -1.99", "Ru -4.22 -5.28 -1.93", "Ru -1.37 -5.30 -1.90", "O 2.60 -4.48 -0.77", "Ru -6.77 -5.29 -1.92"]}, "run_times": ["the ground state of a slab in VASP, in PBEsol and then RPBE and then r²SCAN (93 atoms): 1,752 s on 16 vCPUs (AMD EPYC).", "a core hole of a slab in VASP, in PBEsol and then RPBE and then r²SCAN, 8 runs (93 atoms): 1,124 to 3,637 s each on 16 vCPUs (AMD EPYC, Intel Xeon)."]}